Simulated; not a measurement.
{"formula": "Ca4AsTe2Cl", "space_group": "P2/m", "property": "effective masses", "method": {"name": "r²SCAN+rVV10 without spin–orbit coupling or phonons, as the bare bands' conductivity masses, averaged over each edge's carriers at 300 K", "program": "The DFT code and BoltzTraP2 26.3.1", "known_error": "In our tests against HSE06 with spin–orbit coupling, r²SCAN's mean masses were 8% off for the electrons of 12 semiconductors and 13% off for the holes of nine, which were mostly too light."}, "notes": ["A carrier's mass is the harmonic mean over directions.", "The distance to the next band is the least at one k-point, among the states within 0.1 eV of the edge.", "Spin–orbit coupling on its heavy atoms can change the masses markedly.", "The remaining notes are on the crystal's structure and ground state.", "The gap in r²SCAN+rVV10 is typically 20 to 30% too narrow, by our tests.", "With spin–orbit coupling a gap in r²SCAN+rVV10 is usually too narrow, so it needn't be nearer the real one than the gap without."], "structure": {"cell": {"a": 7.45, "b": 4.362, "c": 7.508, "beta": 108.86}, "sites": [["Ca", "2m", 0.2357, 0, 0.7596], ["Ca", "2n", 0.2311, 0.5, 0.2278], ["As", "1a", 0, 0, 0], ["Te", "1f", 0, 0.5, 0.5], ["Te", "1g", 0.5, 0, 0.5], ["Cl", "1e", 0.5, 0.5, 0]], "relaxed_in": "r²SCAN+rVV10", "starting_structure": "a calculated one from the Alexandria database"}, "values": {"electron_mass_mₑ": 0.41, "electron_masses_by_direction_mₑ": {"along b": 0.31, "along [101]": 0.32, "along [10−1]": 1.1}, "electron_density_of_states_mass_mₑ": 0.54, "effective_density_of_conduction_states_at_300_K_per_cm3": 1e+19, "conduction_bottom_at": "Γ", "distance_to_the_next_conduction_band_eV": 0.0, "hole_mass_mₑ": 0.58, "hole_masses_by_direction_mₑ": {"along b": 0.44, "at 5° from [101]": 0.48, "at 5° from [10−1]": 1.3}, "hole_density_of_states_mass_mₑ": 0.93, "effective_density_of_valence_states_at_300_K_per_cm3": 2.3e+19, "valence_top_at": "Γ", "distance_to_the_next_valence_band_eV": 0.0}, "ground_state": {"method": "r²SCAN+rVV10", "program": "dft", "energy_above_hull_meV_per_atom": 47, "magnetic_order": "none"}, "run_times": {"this_property": ["r²SCAN+rVV10 single point with band energies, 5 runs (8 atoms, 48 k-points): from 6 s (bands at 72 k-points) to 13 s (bands at 320 k-points) on 16 vCPUs, summing to 43 s.", "r²SCAN+rVV10 single point with band energies (8 atoms, 48 k-points, bands at 20 k-points): 14 s on 4 vCPUs (Intel Xeon).", "BoltzTraP2, band interpolation and Boltzmann transport (8 atoms, 5 bands, 596 irreducible k-points): 25 s on 4 vCPUs (Intel Xeon).", "Together these used 14 vCPU-minutes."]}}